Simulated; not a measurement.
{"material": "amorphous SiO₂/largely crystalline HfO₂ with an oxide layer of 50% Sm and 50% Sr", "family": "dipole layers between amorphous silica and largely crystalline hafnia", "design": {"dopant": "Sm", "codopant": "Sr", "share": 50}, "added_cations_1e14_per_cm2": {"Sm": 3.63, "Sr": 3.63}, "method": "Learned potentials made this structure. NEP89 quenched the two films, and PET-MAD relaxed them, and then, with every mass set to 25 u, melted the middle of the stack at 5000 K, held it at 3200 K for 4.5 ps, cooled it to 1400 K in 9 ps and then to 100 K, and relaxed it. r²SCAN in our DFT code at 500 eV (PAW, Γ point, dipole correction) then relaxed it for up to 12 steps, towards 0.12 eV/Å. Atoms tagged 0 stayed where the potentials put them, and those tagged 2 moved as one body. The undoped stacks' and crystalline oxides' values were calculated beforehand in our DFT code, with the same PAW files. A threshold shift is the vacuum step of a blank, which is the same stack with a layer of HfO₂, less this stack's. The learned potential is poor for open 4f shells, so it melted Y in place of Sm, and only the DFT relaxation tells the two apart. There Sm is trivalent, with its 4f electrons held in the core, so their levels are left out of the gap.", "check_against_measurements": "This method missed its check: for six elements, differences between mean shifts were 0.32 V off, where 0.25 was allowed and predicting no change gives 0.44. That supports a large change's direction, and not its size. The other quantities are unchecked. No measured shift was compared for Sm. Measured with Sr alone, in other stacks: the most negative of five caps of unknown dose (Kirsch et al., Applied Physics Letters, 2008), whose shifts were 0.25 to 0.6 V in size (Sivasubramani et al., VLSI Symposium 2007).", "limits": "There is no silicon channel, gate metal or fixed charge, and the layer was put at the interface by hand. The potentials have no explicit long-range electrostatics. PET-MAD's energies favour large dipoles more than r²SCAN's do, so it probably exaggerates differences between layers. The slab's free faces can set its gap. The melt's height is fixed by an assumed volume for each oxide, which the added thickness mostly repeats.", "note": "This is one small glass. Its step scatters from glass to glass by 0.6 to 1.2 V, depending on the layer, so only the mean of many is a prediction. A state's shares are as our DFT code divides it among the atoms, and another division would give other shares.", "caution": "Some of these results are doubtful; see the notes after them.", "zero_of_the_shifts": "The blank only adds HfO₂ to HfO₂, which should shift nothing, yet its vacuum step lies 0.26 ± 0.05 V from that of the stack with no layer, for an unknown cause. So the zero of these shifts is unsure by about that much, and those from the blank were mostly more negative than the measured ones.", "threshold_shift_of_all_cells_V": {"mean": -0.923, "standard_error": 0.067, "cells": 128, "mean_from_the_stack_with_no_layer": -0.659}, "r2SCAN": {"vacuum_step_hafnia_less_silica_eV": -1.368, "slab_gap_eV": 4.076, "highest_filled_state_shares": {"O": 0.96, "Si": 0.03, "Hf": 0.0, "Sm": 0.0, "Sr": 0.01}, "lowest_empty_state_shares": {"O": 0.4, "Si": 0.0, "Hf": 0.6, "Sm": 0.0, "Sr": 0.0}, "threshold_shift_V": 0.601, "largest_force_left_eV_per_angstrom": 0.164, "dopants": {"Sm": {"effective_coordination_number": 6.02, "oxygen_bond_angstrom": 2.355, "share_of_its_oxygens_on_Si": 0.75, "share_of_its_oxygens_on_Hf": 0.19}, "Sr": {"effective_coordination_number": 4.6, "oxygen_bond_angstrom": 2.505, "share_of_its_oxygens_on_Si": 0.5, "share_of_its_oxygens_on_Hf": 0.62}}, "Si_O_Si_bridges": 42, "oxygens_on_one_Si": 13, "O_O_bonds": 0}, "structure_from_the_learned_potentials": {"cell_angstrom": [10.5, 10.5, 29.0], "elements": "O Si Si O O Si Si O O Si O O O O O O Si Si O O O O O Si O O O O O Si O O Si Si Si O O O O O Si O Si O O Si O Si O O O O O O Si Si Si O Si O Si O O O O O Si Si Si O O O O O Hf O O O O O Hf O Hf O Hf O O O O Hf O O O O O Hf O Hf Hf O Hf O O Hf Hf O O O O Hf O O Hf O O Hf Hf O Hf Hf O Hf Hf O O O Hf O O O O Hf O Hf O O Hf Hf O O O O O O O Sm Sr Sr O O Sr Sm O O Sm O O O O O Sr Sm", "tags": "100010010110110111110011000011111010011100101100100110011100101100100111222212212121221211222221122221211212112212211212111111212112211222111111111111111111111111", "positions_angstrom": [[0.867, 2.629, 10.721], [0.858, 0.258, 6.411], [0.683, 7.931, 6.063], [0.767, 7.976, 7.693], [7.872, 9.563, 11.614], [5.648, 7.048, 6.317], [1.409, 3.101, 6.476], [3.265, 8.729, 12.5], [6.904, 7.275, 5.265], [6.108, 1.45, 14.05], [2.504, 3.154, 14.258], [8.52, 2.298, 7.938], [4.697, 6.441, 12.528], [6.452, 8.589, 13.546], [2.857, 6.079, 7.783], [4.696, 1.897, 14.824], [2.074, 8.301, 13.532], [4.691, 3.02, 9.932], [9.787, 9.628, 9.487], [1.59, 8.658, 10.12], [10.346, 3.455, 6.218], [1.143, 9.414, 5.529], [5.805, 0.498, 12.73], [8.318, 10.12, 10.085], [4.306, 6.373, 5.662], [8.108, 4.556, 6.717], [7.948, 8.412, 7.35], [8.141, 2.042, 5.465], [10.045, 2.357, 12.921], [7.366, 2.345, 9.118], [2.27, 4.689, 9.97], [2.4, 6.725, 11.474], [4.091, 7.552, 11.467], [8.178, 8.204, 5.729], [6.264, 9.502, 12.222], [1.36, 10.481, 7.934], [1.685, 6.778, 5.535], [3.272, 2.189, 9.961], [6.959, 9.548, 9.327], [1.702, 9.441, 14.569], [8.206, 0.493, 6.019], [6.148, 6.028, 7.466], [10.416, 3.462, 11.817], [6.993, 0.261, 7.114], [0.605, 8.113, 12.622], [3.898, 3.349, 15.074], [1.627, 2.932, 8.063], [8.802, 3.104, 6.542], [8.148, 1.261, 10.105], [5.395, 8.51, 7.047], [6.852, 3.969, 8.968], [4.856, 3.693, 11.393], [4.213, 6.756, 9.944], [9.749, 0.4, 6.533], [2.838, 5.842, 6.189], [1.966, 3.097, 9.631], [8.958, 5.732, 10.521], [7.919, 6.164, 11.675], [6.639, 9.308, 7.782], [1.596, 1.596, 5.843], [1.027, 7.489, 11.158], [2.412, 4.269, 5.903], [5.293, 8.709, 11.197], [5.804, 1.916, 9.43], [9.667, 7.594, 5.54], [8.064, 9.692, 5.024], [3.488, 5.526, 9.174], [0.899, 9.18, 8.784], [7.376, 5.182, 8.034], [8.407, 5.97, 9.005], [10.294, 6.674, 10.554], [4.421, 4.235, 8.84], [4.612, 6.536, 22.165], [4.282, 8.285, 23.976], [3.133, 10.036, 23.55], [7.091, 4.786, 23.929], [8.342, 1.454, 19.422], [9.535, 8.288, 23.973], [7.133, 10.039, 21.97], [8.88, 6.741, 18.415], [0.47, 1.286, 22.443], [9.938, 4.967, 16.392], [5.726, 4.785, 22.451], [8.62, 8.39, 20.355], [3.136, 3.035, 23.547], [1.838, 4.791, 23.926], [0.641, 1.222, 20.34], [7.139, 6.53, 21.968], [5.896, 3.324, 18.213], [9.989, 8.31, 18.965], [4.609, 3.036, 22.157], [4.608, 10.038, 22.165], [9.86, 6.539, 22.16], [1.837, 1.286, 23.916], [9.534, 4.791, 23.976], [2.153, 10.201, 19.762], [6.876, 0.6, 15.198], [8.389, 6.536, 23.553], [5.724, 1.288, 22.454], [9.532, 1.282, 23.971], [8.388, 3.037, 23.558], [6.228, 9.995, 18.098], [1.884, 3.04, 21.963], [1.735, 2.968, 19.84], [4.633, 4.999, 18.135], [7.14, 3.036, 21.972], [0.332, 2.991, 18.354], [9.86, 3.04, 22.168], [9.3, 1.238, 16.448], [9.915, 1.109, 18.232], [9.854, 10.036, 22.155], [7.093, 8.285, 23.922], [10.007, 4.976, 18.303], [1.884, 10.033, 21.962], [1.888, 6.535, 21.963], [6.986, 3.037, 19.82], [7.384, 6.447, 19.847], [4.278, 1.29, 23.975], [7.586, 9.623, 16.32], [3.136, 6.535, 23.551], [2.984, 4.474, 19.256], [7.272, 10.074, 19.812], [5.035, 8.119, 18.142], [8.395, 4.514, 19.485], [0.67, 4.832, 20.301], [6.238, 6.36, 18.274], [0.475, 4.79, 22.448], [5.985, 8.401, 16.264], [1.841, 8.288, 23.92], [8.709, 9.701, 18.146], [3.883, 6.812, 19.324], [8.387, 10.035, 23.552], [7.09, 1.29, 23.93], [2.107, 6.36, 19.873], [6.057, 8.294, 20.131], [4.28, 4.782, 23.97], [0.474, 8.289, 22.445], [5.722, 8.287, 22.451], [3.523, 9.422, 18.569], [5.993, 1.228, 20.343], [5.957, 4.832, 20.371], [8.906, 8.44, 15.405], [0.882, 6.654, 18.273], [2.994, 1.505, 19.349], [0.722, 9.986, 18.349], [5.134, 6.925, 14.822], [0.59, 7.118, 15.864], [9.019, 3.125, 15.009], [0.671, 4.688, 12.532], [2.426, 6.858, 14.232], [1.626, 1.068, 13.362], [6.338, 4.716, 12.679], [4.207, 6.507, 16.813], [3.825, 3.617, 16.66], [2.8, 4.978, 12.825], [9.246, 4.138, 10.831], [1.062, 8.265, 20.322], [6.912, 2.793, 13.66], [4.609, 4.603, 14.302], [7.084, 6.011, 14.294], [4.656, 1.308, 17.615], [8.303, 7.552, 13.462]]}, "structure_after_r2SCAN": {"cell_angstrom": [10.5, 10.5, 29.0], "elements": "O Si Si O O Si Si O O Si O O O O O O Si Si O O O O O Si O O O O O Si O O Si Si Si O O O O O Si O Si O O Si O Si O O O O O O Si Si Si O Si O Si O O O O O Si Si Si O O O O O Hf O O O O O Hf O Hf O Hf O O O O Hf O O O O O Hf O Hf Hf O Hf O O Hf Hf O O O O Hf O O Hf O O Hf Hf O Hf Hf O Hf Hf O O O Hf O O O O Hf O Hf O O Hf Hf O O O O O O O Sm Sr Sr O O Sr Sm O O Sm O O O O O Sr Sm", "tags": "100010010110110111110011000011111010011100101100100110011100101100100111222212212121221211222221122221211212112212211212111111212112211222111111111111111111111111", "positions_angstrom": [[0.857, 2.749, 10.756], [0.858, 0.258, 6.411], [0.683, 7.931, 6.063], [0.767, 7.976, 7.693], [8.078, 9.498, 11.529], [5.648, 7.048, 6.317], [1.409, 3.101, 6.476], [3.622, 8.548, 12.41], [6.904, 7.275, 5.265], [6.357, 1.219, 13.88], [2.793, 3.049, 14.307], [8.52, 2.298, 7.938], [4.952, 6.216, 12.334], [6.792, 8.374, 13.412], [2.857, 6.079, 7.783], [5.006, 1.674, 14.727], [2.474, 8.238, 13.518], [4.653, 2.893, 9.773], [9.833, 9.653, 9.428], [1.643, 8.666, 10.096], [10.346, 3.455, 6.218], [1.143, 9.414, 5.529], [5.964, 0.226, 12.648], [8.384, 10.145, 10.029], [4.306, 6.373, 5.662], [8.108, 4.556, 6.717], [7.948, 8.412, 7.35], [8.141, 2.042, 5.465], [10.066, 2.522, 13.048], [7.354, 2.317, 9.074], [2.39, 4.622, 9.964], [2.608, 6.664, 11.314], [4.335, 7.382, 11.343], [8.178, 8.204, 5.729], [6.488, 9.282, 12.111], [1.36, 10.481, 7.934], [1.685, 6.778, 5.535], [3.236, 2.08, 9.866], [7.006, 9.59, 9.308], [2.177, 9.383, 14.562], [8.206, 0.493, 6.019], [6.148, 6.028, 7.466], [10.492, 3.571, 11.926], [6.993, 0.261, 7.114], [0.939, 8.036, 12.667], [4.267, 3.165, 14.966], [1.627, 2.932, 8.063], [8.802, 3.104, 6.542], [8.145, 1.285, 10.106], [5.395, 8.51, 7.047], [6.852, 3.969, 8.968], [4.862, 3.56, 11.228], [4.428, 6.591, 9.814], [9.749, 0.4, 6.533], [2.838, 5.842, 6.189], [1.964, 3.057, 9.629], [9.047, 5.8, 10.405], [7.854, 6.327, 11.317], [6.639, 9.308, 7.782], [1.596, 1.596, 5.843], [1.239, 7.47, 11.152], [2.412, 4.269, 5.903], [5.573, 8.479, 11.058], [5.8, 1.842, 9.255], [9.667, 7.594, 5.54], [8.064, 9.692, 5.024], [3.573, 5.428, 9.087], [0.899, 9.18, 8.784], [7.376, 5.182, 8.034], [8.596, 5.887, 8.853], [10.377, 6.734, 10.647], [4.4, 4.09, 8.651], [5.322, 6.239, 21.86], [4.992, 7.988, 23.671], [3.843, 9.739, 23.245], [7.8, 4.489, 23.624], [9.039, 1.205, 19.092], [10.245, 7.992, 23.668], [7.843, 9.742, 21.665], [9.57, 6.438, 18.105], [1.179, 0.989, 22.138], [10.339, 4.478, 16.226], [6.436, 4.488, 22.146], [9.335, 8.111, 20.001], [3.846, 2.738, 23.242], [2.548, 4.494, 23.621], [1.322, 0.937, 20.039], [7.849, 6.233, 21.663], [6.695, 3.048, 17.824], [10.677, 8.033, 18.582], [5.319, 2.739, 21.852], [5.318, 9.741, 21.86], [10.57, 6.242, 21.855], [2.547, 0.989, 23.611], [10.244, 4.494, 23.671], [2.801, 9.918, 19.474], [7.271, 0.485, 15.048], [9.099, 6.239, 23.248], [6.434, 0.991, 22.15], [10.242, 0.985, 23.666], [9.097, 2.74, 23.253], [6.881, 9.757, 17.862], [2.594, 2.743, 21.658], [2.455, 2.673, 19.551], [5.34, 4.717, 17.963], [7.849, 2.739, 21.667], [1.07, 2.686, 18.058], [10.57, 2.743, 21.863], [10.028, 1.081, 16.086], [10.599, 0.847, 17.906], [10.563, 9.739, 21.85], [7.803, 7.988, 23.617], [10.67, 4.636, 18.095], [2.594, 9.736, 21.658], [2.598, 6.238, 21.658], [7.67, 2.748, 19.516], [8.099, 6.188, 19.544], [4.988, 0.993, 23.671], [8.079, 9.411, 16.076], [3.846, 6.238, 23.246], [3.703, 4.2, 19.095], [7.981, 9.807, 19.52], [5.668, 7.833, 17.942], [9.086, 4.244, 19.291], [1.354, 4.53, 20.008], [6.943, 6.1, 18.0], [1.184, 4.493, 22.144], [6.539, 8.161, 16.062], [2.55, 7.991, 23.615], [9.372, 9.468, 17.809], [4.58, 6.541, 19.169], [9.097, 9.738, 23.247], [7.8, 0.993, 23.626], [2.768, 6.077, 19.553], [6.766, 8.024, 19.859], [4.99, 4.485, 23.666], [1.183, 7.992, 22.14], [6.432, 7.99, 22.146], [4.178, 9.146, 18.312], [6.703, 0.954, 20.047], [6.606, 4.519, 20.037], [9.37, 8.237, 15.167], [1.54, 6.306, 17.92], [3.69, 1.203, 19.076], [1.395, 9.744, 18.028], [5.526, 6.679, 14.612], [0.8, 6.49, 15.421], [8.779, 3.065, 15.076], [0.799, 4.8, 12.598], [2.827, 6.751, 14.144], [1.26, 1.088, 14.222], [6.672, 4.505, 12.291], [4.818, 6.221, 16.704], [4.386, 3.403, 16.558], [3.09, 4.741, 12.618], [9.262, 4.26, 10.987], [1.718, 7.975, 19.981], [7.095, 2.539, 13.366], [4.983, 4.361, 14.116], [7.581, 5.702, 14.017], [5.293, 1.03, 17.291], [8.746, 7.407, 13.145]]}, "notes_on_the_results": {"known_limit": "Where our DFT code holds a lanthanide's 4f shell in the core, it uses pslibrary's PAW files with an added f projector. That projector was set by agreement with VASP, so a repeat in VASP isn't wholly independent. "}, "run_times": ["melt and quench of 2 cells with the learned potential PET-MAD, 64 runs (162 atoms): 2,085 to 5,682 s each on 4 vCPUs (AMD EPYC, Intel Xeon).", "r²SCAN relaxation in our DFT code, 128 runs (162 atoms): 158 to 825 s each on 16 vCPUs (AMD EPYC, Intel Xeon).", "HSE06 single point in our DFT code, 4 runs (162 atoms): 717 to 1,024 s each on 16 vCPUs (Intel Xeon)."]}